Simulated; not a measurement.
{"formula": "KVO2(IO3)2·H2O", "space_group": "P2_12_12_1", "property": "a calculation that gave no result", "of": {"calculation": "Bader's analysis"}, "method": {"name": "Bader's analysis, for the crystal as relaxed in r²SCAN", "program": "dft"}, "notes": ["The remaining notes are on the crystal's structure and ground state.", "In a chromate or an alkali metal's vanadate, the gap in r²SCAN can be too wide, as four were by 15 to 23% in our tests."], "structure": {"cell": {"a": 5.864, "b": 8.71, "c": 16.571}, "sites": [["K", "4a", 0.186, 0.1683, 0.2577], ["V", "4a", 0.2056, 0.4971, 0.5908], ["H", "4a", -0.0141, 0.0626, 0.6708], ["H", "4a", 0.1357, 0.1742, 0.7239], ["I", "4a", 0.1439, 0.8709, 0.0653], ["I", "4a", 0.2249, 0.2633, 0.9013], ["O", "4a", 0.0545, 0.1651, 0.6716], ["O", "4a", 0.0202, 0.4784, 0.363], ["O", "4a", 0.0214, 0.8707, 0.6296], ["O", "4a", 0.078, 0.0915, 0.9468], ["O", "4a", 0.0824, 0.6789, 0.1065], ["O", "4a", 0.0879, 0.3424, 0.511], ["O", "4a", 0.1101, 0.381, 0.0528], ["O", "4a", 0.1716, 0.5295, 0.6859], ["O", "4a", 0.1926, 0.8171, 0.3057]], "relaxed_in": "r²SCAN", "starting_structure": "a measured one from the Crystallography Open Database"}, "ground_state": {"method": "r²SCAN", "program": "dft", "energy_above_hull_meV_per_atom": 0, "magnetic_order": "none"}, "notes_on_the_results": {"notes": ["The DFT code has no result, since this run didn't finish."]}, "run_times": {"this_calculation": ["r²SCAN single point with Bader charges, stopped by an error, 3 runs (60 atoms, 60 k-points): 3.0 to 8.6 min each on 16 vCPUs, summing to 16 min."]}}